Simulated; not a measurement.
{"formula": "SnBrCl", "space_group": "Pnma", "property": "Seebeck coefficient against doping and temperature", "of": {"carriers": "electrons"}, "method": {"name": "Boltzmann equation at a constant relaxation time, on r²SCAN's bands with spin–orbit coupling and without rVV10", "program": "The DFT code and BoltzTraP2 26.3.1", "known_error": "In our only tests with gaps over 1 eV in r²SCAN, on three oxides and TiCoSb, whose gaps reach 2.2 eV, it fell short of all 14 measured coefficients, typically by a third. Our checks add no k-points between the lines that a note describes, so a value can occasionally be off by several times what they show, above all where many bands cross near an edge, as in a supercell."}, "notes": ["Each mass is that of one parabolic band with as many electrons and the same conductivity or Seebeck coefficient.", "The values without an axis are for grains of all orientations side by side.", "While one sign of carrier conducts, the coefficient depends on how the relaxation time changes with energy, and not on its length. The second set of values has scattering in proportion to the density of states, which in doped crystals missed measurements by more, nearly always falling short, and sometimes had the wrong sign.", "The highest power factor is sought among the dopings of 10¹⁷ to 10²¹ per cm³ that give the coefficient the carriers' own sign, and leave the Fermi level within 0.5 eV of the gap.", "Doping only moves the Fermi level in the static crystal's bands, which is crude at 10²¹ per cm³. Phonon drag and polarons are left out, and whether the crystal can be so doped or so heated isn't calculated.", "The remaining notes are on the crystal's structure and ground state.", "The gap of a halide in r²SCAN+rVV10 is typically 25 to 35% too narrow, by our tests."], "structure": {"cell": {"a": 8.3, "b": 4.18, "c": 9.817}, "sites": [["Sn", "4c", 0.1406, 0.25, 0.162], ["Br", "4c", -0.0038, 0.25, 0.6736], ["Cl", "4c", 0.3489, 0.25, 0.445]], "relaxed_in": "r²SCAN+rVV10", "starting_structure": "a calculated one from the Materials Cloud three-dimensional crystals database, as copied in the data set Massive Atomic Diversity"}, "values": {"net_doping_per_cm3": [1e+18, 1e+19, 1e+20, 1e+21], "seebeck_coefficient_microvolt_per_K": {"300 K": [-557, -359, -169, -32], "600 K": [-629, -431, -235, -68], "900 K": [-672, -474, -277, -100]}, "seebeck_coefficient_with_scattering_by_density_of_states_microvolt_per_K": {"300 K": [-527, -331, -150, -12], "600 K": [-602, -404, -209, -28], "900 K": [-638, -439, -242, -52]}, "seebeck_coefficient_by_axis_microvolt_per_K": {"a": {"300 K": [-582, -384, -186, -12], "600 K": [-637, -439, -240, -62], "900 K": [-678, -480, -282, -116]}, "b": {"300 K": [-558, -360, -169, -32], "600 K": [-628, -430, -233, -63], "900 K": [-668, -469, -272, -90]}, "c": {"300 K": [-534, -337, -156, -45], "600 K": [-632, -434, -243, -96], "900 K": [-692, -494, -299, -131]}}, "conductivity_over_relaxation_time_1e18_per_ohm_m_s": {"300 K": [0.039, 0.39, 3.8, 31], "600 K": [0.036, 0.36, 3.6, 30], "900 K": [0.033, 0.33, 3.3, 27]}, "conductivity_over_relaxation_time_by_axis_1e18_per_ohm_m_s": {"a": {"300 K": [0.012, 0.12, 1.3, 10], "600 K": [0.013, 0.13, 1.3, 9.8], "900 K": [0.012, 0.12, 1.2, 9.7]}, "b": {"300 K": [0.09, 0.9, 8.8, 71], "600 K": [0.084, 0.83, 8.2, 66], "900 K": [0.076, 0.76, 7.4, 60]}, "c": {"300 K": [0.015, 0.15, 1.3, 13], "600 K": [0.013, 0.13, 1.3, 13], "900 K": [0.013, 0.13, 1.3, 13]}}, "fermi_level_above_the_conduction_band_bottom_eV": {"300 K": [-0.11, -0.05, 0.03, 0.23], "600 K": [-0.26, -0.14, -0.01, 0.22], "900 K": [-0.44, -0.26, -0.07, 0.2]}, "conductivity_mass_in_electron_masses": {"300 K": [0.72, 0.72, 0.74, 0.9], "600 K": [0.77, 0.78, 0.79, 0.95], "900 K": [0.84, 0.84, 0.86, 1.0]}, "seebeck_mass_in_electron_masses": {"300 K": [1.6, 1.6, 1.6, 1.1], "600 K": [1.4, 1.4, 1.4, 1.2], "900 K": [1.3, 1.3, 1.3, 1.2]}, "highest_power_factor_over_relaxation_time_1e10_W_per_m_K2_s": {"300 K": 11, "600 K": 22, "900 K": 33}, "doping_at_that_power_factor_per_cm3": {"300 K": 1e+20, "600 K": 2e+20, "900 K": 4e+20}, "seebeck_coefficient_at_that_power_factor_microvolt_per_K": {"300 K": -157, "600 K": -166, "900 K": -167}, "gap_of_these_bands_eV": 2.89}, "ground_state": {"method": "r²SCAN+rVV10", "program": "dft", "energy_above_hull_meV_per_atom": 0, "magnetic_order": "none"}, "notes_on_the_results": {"notes": ["The bands have a gap of 2.89 eV, against a gap of 2.96 eV without spin–orbit coupling.", "Within 0.3 eV of their bottom, the conduction bands have minima at a point near k = (0, 0, 0.36) (2 valleys). Here k is in the reciprocal axes of the conventional cell. Valleys with a barrier of under 15 meV between them count as one. Where two bands cross, the interpolation can make the crossing look like a valley.", "The sums count the calculated bands' states within 1.2 eV of the band edges, with BoltzTraP2's limit on the Fermi function's argument (fd._FD_XMAX) set to 60. For the second set, our script finds the mean squared velocity at each energy in bins of 0.005 meV, on up to eight randomly shifted k-meshes.", "BoltzTraP2 interpolated the bands from 403 k-points that symmetry leaves distinct, and misses further points near the edges by about 1 meV. The crystal's lattice planes lie up to 9.8 Å apart, so each k-point near a band edge was put on a line of 12 across the zone, at right angles to those planes. As a check, the sums were repeated with lines of half as many, and with a Fourier series that is smoother from one line to the next, each time with other random shifts. That changes the given tables of Seebeck coefficients and conductivities by 3% or less, with a coefficient's size taken as at least 86 μV/K and at most 500."]}, "run_times": {"this_property": ["r²SCAN single point, 2 runs (12 atoms): 8 s (36 k-points) and 13 s (120 k-points) on 4 vCPUs (AMD EPYC).", "r²SCAN single point with band energies (12 atoms, 36 k-points, bands at 68 k-points): 9 s on 16 vCPUs (AMD EPYC).", "r²SCAN single point with band energies, 2 runs (12 atoms, 36 k-points): 9 s (bands at 7 k-points) and 12 s (bands at 28 k-points) on 4 vCPUs (AMD EPYC).", "r²SCAN+SOC single point with band energies, 3 runs (12 atoms, 36 k-points): from 13 s (bands at 30 k-points) to 38 s (bands at 120 k-points) on 16 vCPUs, summing to 70 s.", "r²SCAN+SOC single point with band energies (12 atoms, 36 k-points, bands at 212 k-points): 1.7 min on 16 vCPUs (Intel Xeon).", "BoltzTraP2, band interpolation and Boltzmann transport, 3 runs (12 atoms, 11 bands): from 9 s to 14 s (both of those: 403 irreducible k-points) on 4 vCPUs (AMD EPYC), summing to 37 s.", "BoltzTraP2, band interpolation and search for valleys (12 atoms, 11 bands, 197 irreducible k-points): 3 s on 4 vCPUs (Intel Xeon).", "Together these used 53 vCPU-minutes."]}}